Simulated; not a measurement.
{"formula": "YPtSi", "space_group": "I4_1md", "property": "electric field gradients and quadrupole couplings", "method": {"name": "r²SCAN", "program": "dft", "known_error": "These runs use's own PAW data, which differ from the ground state's."}, "notes": ["The gradients are for atoms at rest. Vzz is the tensor's principal value of largest size.", "Spin–orbit coupling is left out, which can move the gradients at and beside Pt. In our tests it moved some heavy elements' by next to nothing, and Bi's in Bi₂Se₃ by over half.", "We haven't compared a gradient at Pt with measurement, so the known error doesn't cover it."], "caution": "Some of these results are doubtful; see the notes after them.", "structure": {"cell": {"a": 4.105, "c": 14.263}, "sites": [["Y", "4a", 0, 0, 0], ["Pt", "4a", 0, 0, 0.414], ["Si", "4a", 0, 0, 0.581]], "relaxed_in": "r²SCAN", "starting_structure": "a calculated one from the Alexandria database"}, "values": {"sites": {"Y": {"Vzz_1e21_V_per_m2": -1.56, "asymmetry": 0.26}, "Pt": {"Vzz_1e21_V_per_m2": 32.1, "asymmetry": 0.15, "Vzz_axis": "at right angles to c"}, "Si": {"Vzz_1e21_V_per_m2": 2.44, "asymmetry": 0.37}}}, "ground_state": {"method": "r²SCAN", "program": "dft", "energy_above_hull_meV_per_atom": 13, "magnetic_order": "none"}, "notes_on_the_results": {"notes": ["Among the atoms of Pt, Vzz lies along 2 different directions.", "By Löwdin's projections in the DFT code, Pt's d orbitals hold 8.99 electrons, and dxy + dx²−y² − (dxz + dyz)/2 − dz² is −0.15, with z along the axis of Vzz. These counts move charge from anions to cations, so they compare only between sites with like neighbours, and to about 0.03 electron. A positive imbalance makes Vzz more positive, but uneven p orbitals, which aren't counted, often outweigh it.", "The gradient at Pt is what is left of large parts that cancel.", "At Y and Si, a coarser mesh of k-points may change the gradient by up to a quarter, or by 0.04 × 10²¹ V/m² where it is small.", "The remaining notes are on the crystal's structure and ground state.", "The crystal lies 13 meV per atom above another structure of this formula, one built by analogy with a form of YPdSi, in space group Pmmn."]}, "run_times": {"this_property": ["r²SCAN single point with electric field gradients (6 atoms, 3,200 k-points): 45 s on 4 vCPUs (Intel Xeon).", "r²SCAN single point with electric field gradients on a coarser k-mesh as a check (6 atoms, 1,728 k-points): 28 s on 4 vCPUs (Intel Xeon).", "r²SCAN single point (6 atoms, 800 k-points): 29 s on 4 vCPUs (Intel Xeon).", "Together these used 6.8 vCPU-minutes."]}}